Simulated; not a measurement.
{"step": "MoOF4* → MoF4* + O*", "covered_by": "O*, 12 in the cell, or 10.7 a nm²", "face": "Mo(110)", "about": "Part of a network of reactions for the thermal atomic layer deposition of Mo on itself. The slab was cut from the crystal at rev-vdW-DF2's lattice (a = 3.149 Å), and is 6.7 Å thick, with its lowest 50% of atoms held. In rev-vdW-DF2's tests of this slab with Cl, CO and an adatom, a finer k-mesh than the energies' moved an energy of adsorption by up to 0.03 eV (1.5%), a wider cell (where the site was the same) by 0.02 eV (0.8%), and more held layers by 0.02 eV (0.9%), where the percentages are of those energies' mean size. ", "method": "Plane-wave PAW DFT in our DFT code. rev-vdW-DF2 made the structures and vibrations, from starts that learned potentials proposed, and r²SCAN+rVV10, optB88-vdW and RPBE are single points on those structures. optB88-vdW is close kin to rev-vdW-DF2, so their agreement shows little. RPBE has no dispersion, so it binds large fragments too weakly, to the slab and to each other. A star marks what is adsorbed. Energies are electronic, with no zero-point energy unless they say so. PET-MAD ran with D3 dispersion. The slab is Mo64, with its lowest 32 atoms held, in a cell of 1.12 nm² by 22.5 Å, with a dipole correction. Its k-mesh is 2×2 shifted for structures and 3×3 for energies, which are extrapolated from a Gaussian smearing of 0.2 eV. Each energy had a search for lower electronic states. rev-vdW-DF2's also tested for a magnet, and the other methods have spin only where it found one. In a bond or a structure the slab's atoms are marked (s) and the layer's (l), and z is from the slab's highest atom under the layer alone. Atoms count as bonded within 1.22 times the sum of their covalent radii plus 0.1 Å, and hollows of different stacking aren't told apart. Wavenumbers are with the slab held still, so by the reduced mass the stretch of a bond to one of its atoms is too low, by up to about half where that atom is much the lighter. The layer is held still too, so the stretch of a heavy atom's bond to one of its light atoms can be several times too low. The layer's copies are spectators, and whatever the equation names is added to them. Every structure has that same count, which stay whole on the slab but are arranged anew, and its energy is taken against the layer alone, as its own search arranged it, which needn't be the lowest way. What is added can squeeze the spectators into the rest of a small cell, which can cost more than on a wide face at this coverage. Only a metal atom that is added, bare or in a complex, may bond to spectators, and not if one of its ligands is their like. Any other bond to one counts as another species, and so as another step. Whether such a layer would form, or last at a process's temperature, isn't tested here. Each reactant and product is at its lowest found, in a cell of its own with the whole layer. But MoOF4* was sought by landing the free molecule, so a lower form may lie behind a barrier. A path may pass through such a form, and the values still count from the given one.", "the_layer_alone_in_rev-vdW-DF2": {"copies_by_their_bonds": {"O to 3 Mo": 11, "O to 4 Mo": 1}}, "search": "The learned potential PET-MAD began 18 scans and 40 guesses with the bonds half made, tried tops in 64 further arrangements of the spectators, and refined the lowest. Another search began from a low pose of MoOF4* that DFT had relaxed. DFT tried only the lowest few paths, and a lower one may exist. Moves between sites, of the spectators too, are taken to be faster than the step.", "known_errors": ["Against 15 barriers of small molecules on Ru, Rh, Ir and NiAl, derived from measurements (three are those of functionals that match molecular beams, one of them RPBE), the mean absolute error was 0.41 eV (46% of the mean size) in rev-vdW-DF2, 0.50 (55%) in r²SCAN+rVV10, 0.35 (39%) in optB88-vdW and 0.16 (18%) in RPBE. On average rev-vdW-DF2 put the 7 from the gas 0.56 eV (77%) too low, the 5 splittings on the surface 0.29 eV (31%) too low and the 3 recombinations 0.28 eV (22%) too high. In rev-vdW-DF2, 29 differences between them of over 0.2 eV (0.87 on average) were 58% off, and 86% had the right sign. So rev-vdW-DF2 missed our pass mark (0.2 eV and 25%, with differences under 50% off and 85% right in sign). RPBE met it. Trends between faces are barely tested. No measured case had a halogen, a precursor or a large ligand, or was on Mo or a silicide.", "In all 26 whole reactions that were checked against tabulated enthalpies (of metal halides, carbonyls and RuO₄), all four methods put the way from the gaseous precursor to the film too far uphill, by a mean 1.6 to 1.9 eV a molecule (47% to 57% of the mean size). Their spread doesn't show this error, and how it's shared among the steps is unknown.", "That check is of clean faces. Among spectators only two values were checked, water's binding among O on Ru and CO's barrier to burning among O on Rh (with 0.44 of a layer, against the measured 0.5), and the mean absolute error was 0.18 eV (20% of the mean size) in rev-vdW-DF2, 0.33 (37%) in r²SCAN+rVV10, 0.18 (21%) in optB88-vdW and 0.27 (30%) in RPBE. These are too few for a pass.", "A lower arrangement may exist. A fragment that is no step's reactant has seldom had such a start.", "Of 161 random states and tops on covered faces, a search twice as long from another seed found one lower by over 0.1 eV for 29 (18%), by 1.12 eV at most, and only a higher one for 25. It found one for 1 of the 2 that had none.", "In 14 random cases with no spin in the narrower cells, VASP's r²SCAN+rVV10 gave the saddles' heights over their two ends within 0.008 eV of this program's on average (1.0% of their mean size), and 0.04 eV at worst."], "outcome": "The top is a saddle that was converged on DFT's forces, with a negative curvature along its mode. DFT relaxations from its two sides gave the structures before and after it. Those could stop at 0.05 eV/Å, so either may be a shelf and no true minimum.", "top_above_the_reactants_eV": {"covered": {"rev-vdW-DF2": 0.84, "r²SCAN+rVV10": 0.87, "optB88-vdW": 0.81}, "clean": {"rev-vdW-DF2": 0.13, "r²SCAN+rVV10": 0.12, "optB88-vdW": 0.12, "RPBE": 0.1}}, "top_above_the_free_molecule_eV": {"covered": {"r²SCAN+rVV10": -1.26, "optB88-vdW": -0.84, "RPBE": 1.19, "signs": "differ, but only by RPBE's"}, "clean": {"rev-vdW-DF2": -3.48, "r²SCAN+rVV10": -4.07, "optB88-vdW": -3.59, "RPBE": -1.91}}, "rise_of_the_top_from_the_clean_face_eV": {"rev-vdW-DF2": 2.69, "r²SCAN+rVV10": 2.81, "optB88-vdW": 2.75, "RPBE": 3.1, "range": "0.41 eV, 14% of their mean size (0.12 eV without RPBE)", "signs": "agree"}, "entrance": "PET-MAD pressed the molecule through the layer onto the slab and lifted it off in several ways, and DFT relaxed only the highest point of the lowest one or two, with the height of its centre held and springs that keep its bonds from stretching far, which can raise it. A point whose layer then moved by over 0.8 Å is passed over, so the easiest way in may be lower. It lay 3.3 Å from the slab, and at 0.28 eV against the free molecule in rev-vdW-DF2. It was still 1.6 Å above the layer there, so that energy probably comes from bending the molecule or rearranging the layer, which weren't told apart. It may be a real cost of getting ready to bind, or may be the search's.", "rates": {"about": "By transition-state theory, at kT/h over the highest in free energy of the top and the two sides, with no tunnelling, diffusion or count of equivalent paths. Where two fragments meet, a constant is per site, and is to be multiplied by both coverages. The adsorbate's atoms vibrate harmonically on a rigid slab, with imaginary modes and those under 50 cm⁻¹ raised to that, which understates the entropy of what is loosely bound. They leave out the layer's own vibrations and the entropy of its arrangements. The products apart have no energy here, so no rise to them is counted.", "°C": [200, 300, 400], "forward": {"rev-vdW-DF2_zero_point_change_to_the_top_eV": -0.03, "rev-vdW-DF2_prefactor_over_the_top_at_300_°C_per_s": "3.2e+12", "log10_rate_constant_per_s": {"rev-vdW-DF2": [3.8, 5.3, 6.4], "r²SCAN+rVV10": [3.4, 5.1, 6.2], "optB88-vdW": [4.1, 5.6, 6.7], "RPBE": [1.7, 3.6, 5.0], "range": [2.4, 2.0, 1.7], "range_without_RPBE": [0.7, 0.5, 0.5]}}, "from_the_gas": {"about": "Of an ideal gas that is trapped at every collision, and then either leaves or takes this step, on 15 sites a nm². It assumes a free way to where the path begins, which may be a ready hole in the layer, so the real chance may be orders of magnitude lower.", "collisions_per_site_and_s_at_10_Pa": [5900.0, 5400.0, 4900.0], "log10_chance_per_collision_if_the_way_in_is_free": {"rev-vdW-DF2": [0.0, 0.0, -0.2], "r²SCAN+rVV10": [0.0, 0.0, 0.0], "optB88-vdW": [0.0, 0.0, -0.1], "RPBE": [-18.8, -16.4, -14.7], "range": [18.8, 16.4, 14.7], "range_without_RPBE": [0.0, 0.0, 0.2]}}}, "in_rev-vdW-DF2": {"apart": {"MoOF4*": "Mo to 4 Mo; F to 1 Mo (×2); O to 3 Mo", "O*": "O to 3 Mo"}, "along_the_path": {"before": {"eV_against_the_top_on_the_structures_mesh": -0.73, "parting_Mo1–O6_Å": 2.01, "bonded": "Mo to 4 Mo; F to 1 Mo (×2); O to 3 Mo"}, "top": {"eV_against_the_top_on_the_structures_mesh": 0.0, "parting_Mo1–O6_Å": 2.48, "bonded": "Mo to 4 Mo; F to 1 Mo (×2); O to 4 Mo"}, "after": {"eV_against_the_top_on_the_structures_mesh": -0.07, "parting_Mo1–O6_Å": 2.95, "bonded": "Mo to 4 Mo; F to 1 Mo (×2); O to 4 Mo"}}, "at_the_top": {"bonds_to_the_slab_Å": {"Mo1–Mo(s)": [2.77, 2.8, 2.97, 3.13], "F3–Mo(s)": [2.18], "F4–Mo(s)": [2.15], "O6–Mo(s)": [2.12, 2.13, 2.15, 2.28]}, "own_bonds_Å": {"Mo1–F2": 1.85, "Mo1–F3": 1.97, "Mo1–F4": 2.03, "Mo1–F5": 1.86, "Mo1–O6": 2.48}, "bader_charge_e": -1.56, "bader_charges_e": {"Mo1": 1.87, "F2": -0.54, "F3": -0.62, "F4": -0.66, "F5": -0.55, "O6": -1.06}, "work_function_eV": {"the_layer_alone": 5.94, "with_it": 6.4}, "wavenumbers_cm-1": "56i 76 125 139 153 181 188 228 260 288 319 331 404 436 445 496 648 656", "to_the_nearest_spectators_Å": ["F3–O(l) 2.49", "F3–O(l) 2.50", "O6–O(l) 2.80"], "structure_Å": "Mo1 0.00 0.00 2.16; F2 -1.03 -1.21 3.12; F3 -1.56 1.18 2.38; F4 0.91 1.81 2.02; F5 1.58 -0.43 3.04; O6 0.40 -2.12 0.93; Mo(s) -2.15 1.30 0.29; Mo(s) -1.13 -1.09 -0.12; Mo(s) 0.58 1.83 -0.11; Mo(s) 1.49 -0.63 -0.13; Mo(s) -0.25 -3.84 -0.17; Mo(s) 2.28 -3.13 0.14; O(l) -1.08 2.98 0.73; O(l) -3.66 0.51 1.19; O(l) 1.31 -4.77 0.89"}}, "notes": ["In RPBE the reactant lies above the free molecule at this structure, so barriers and rates from that state mean little there."], "doubts": ["Some of these results are doubtful; see the notes after them."], "notes_on_the_results": {"doubts": ["In rev-vdW-DF2 1 of 6 starts of MoOF4* didn't stay as they were. The lowest of those became MoOF3* + F*, 0.26 eV above the given state, which may be short-lived.", "On PET-MAD 55 of 112 starts of MoOF4* on the clean face broke up, so it may split as it lands. Its state is only the lowest that stayed whole."]}, "run_times": ["a search for a fragment's layers with the learned potential PET-MAD (89 atoms): 1,288 s on 16 vCPUs (AMD EPYC).", "anneals by molecular dynamics, and relaxations with a learned potential, and not DFT (76 atoms): 125 s on one shared H100.", "relaxations with a learned potential, and not DFT (76 atoms): 2 s on one shared H100.", "rev-vdW-DF2 relaxation of a slab in our DFT code, 5 runs (76 atoms): 40 to 74 s each on 16 vCPUs (AMD EPYC).", "rev-vdW-DF2 single point on a slab in our DFT code, with a search for lower electronic states, 3 runs (76 to 82 atoms): 17 to 839 s each on 16 vCPUs (AMD EPYC).", "a search for a fragment's poses with the learned potential PET-MAD (70 atoms): 1,180 s on 16 vCPUs (AMD EPYC).", "a search for a step's saddles with the learned potential PET-MAD, 3 runs (70 to 82 atoms): 677 to 1,744 s each on 16 vCPUs (AMD EPYC).", "a search for a fragment's poses among spectators with the learned potential PET-MAD (82 atoms): 900 s on 16 vCPUs (Intel Xeon).", "rev-vdW-DF2 search for a saddle and its ends in our DFT code, with the learned potential PET-MAD choosing the steps, 2 runs (82 atoms): 499 to 1,703 s each on 16 vCPUs (AMD EPYC, Intel Xeon).", "r²SCAN+rVV10 single point on a slab in our DFT code, with a search for lower electronic states, 2 runs (76 to 82 atoms): 117 to 213 s each on 16 vCPUs (AMD EPYC).", "optB88-vdW single point on a slab in our DFT code, with a search for lower electronic states, 2 runs (76 to 82 atoms): 35 to 48 s each on 16 vCPUs (AMD EPYC).", "RPBE single point on a slab in our DFT code, with a search for lower electronic states, 2 runs (76 to 82 atoms): 31 to 92 s each on 16 vCPUs (AMD EPYC, Intel Xeon).", "rev-vdW-DF2 force constants of an adsorbate by finite differences in our DFT code (82 atoms): 912 s on 16 vCPUs (Intel Xeon)."]}